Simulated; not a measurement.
{"film": "amorphous In–Ga–Zn oxide (In:Ga:Zn = 1:1:2)", "defect": "a doubly ionised oxygen vacancy", "series": "Oxygen vacancies in whole cells of amorphous In–Ga–Zn oxides, from film to film", "method": "Plane-wave PAW DFT in our DFT code, at the one k-point (¼, ¼, ¼) and at the film's own fixed lattice. r²SCAN found the structures, with the middle of a smooth cutoff at 330 eV in the searches and then at 540 eV. HSE06, DD-PBE0 and HISS are single points at those structures, at 510 eV. DD-PBE0 has 1/ε∞ = 0.28 of exact exchange, by the film's calculated ε∞, and HISS is a double range-separated hybrid. An even number of electrons was relaxed without spin, and then tested for a lower magnetic state in r²SCAN, but not in the hybrids. \"HSE06, relaxed\" has each structure converged again in HSE06. The search alone was at the k-point (½, ½, ½). A site is named by the metals about its O in the perfect film. A vacancy's site is the O's place that is left over when all O are matched to those by the least movement. The vacancy was relaxed at every O, and again with each near O halfway into it. Further starts came from a learned potential, which relaxed nine hard shakes at every O, and annealed the 16 lowest sites for 16 ps at up to 900 K. The neutral vacancy was relaxed at every O and about the lowest ionised forms, with metals drawn together, but had no anneal of its own, which may raise the level. A neutral form counts only if it keeps its electrons, though one that gives them to the conduction band may lie lower. A minimum or a hop wasn't kept if its atoms that move over 0.5 Å (16 or more, for a neutral form) form a chain across the cell, and so join their own images. A glass can relax for good when it's disturbed. So at low or limiting minima the defect was undone and the film relaxed, and any gain of over 0.05 eV was added back there, and at each minimum that is nearer to that film than to the first. That test can miss a gain, so a low site may still owe some of its depth to one. It can also find a gain that a form hadn't taken, which puts that form too high. A vacancy's O was put back in its own place and in other holes, 24 of them for the lowest sites. A minimum's chain across the cell was counted from the first film. But once the search had ended, up to two refused minima of charge +2 were tested further, if they lay over 0.05 eV under the lowest and had no chain as counted from a film that had relaxed for good. Each was kept if it stayed that low after more tests for a gain, and also after allowing for its change against plain vacancies in a cell four times as large. A gain that those tests found was also added back at any kept minimum that is nearer to its film than to every earlier one. The table's energies are r²SCAN single points at 540 eV on the search's structures. An O's lowest minimum may also be one that the search for hops came upon, and the low sites were searched hardest. The cell's lowest were relaxed again at 540 eV. A linear fit of ours, of the hybrids' energies to interatomic distances, then picked any further minima of charge +2 that a hybrid might put under the lowest, and up to three of those were converged too. One was passed over if it lay in another relaxed film, or if its own or a neighbour's undoing showed a gain in r²SCAN, or by that fit one of over half its depth in a hybrid. No value is the fit's. A formation energy has the Fermi level at the same method's conduction edge, with the atoms at rest, counts O from ½O₂ and H from ½H₂, and has Kumagai and Oba's correction for a charge's images, as the mean over the cell's converged structures at that charge. The level is the Fermi level at which the lowest forms that were found at the two charges tie, wherever they lie in the cell. It's counted from that edge, so one in the gap is negative. Lengths, charges and harmonic wavenumbers are r²SCAN's. In, Ga and Zn count as bonded to O within 2.65, 2.35 and 2.5 Å, and to H within 2.45, 2.2 and 2.25. A bond to O is broken or made if it passes that by 0.15 Å on both sides.", "film's_making": "The film is modelled by 8 cubic, periodic and stoichiometric cells of 162 atoms, with no surface and no hydrogen of their own. A learned potential cooled each from a melt, at 30 K/ps from 1,900 to 700 K, at no pressure. Most compositions were cooled more slowly, but those like this one then tend to crystallise. r²SCAN relaxed the cells to zero pressure, though a cube keeps a shear stress of about 1 GPa, and aged them: it put a vacancy (neutral, and +2) or a proton at each O, or a hydride beside each metal atom, relaxed, undid that and relaxed again, and kept any form that was over 0.04 eV lower with no O–O or metal–metal bond. A wider search can still find lower ones. A sputtered or ALD film isn't made so, and its structure may differ.", "known_errors": "In six cells of different compositions, r²SCAN's search for the ionised vacancy went on with more starts at every O, about 65% more hops and a longer anneal at 1,000 K, which lowered the lowest site in two, by 0.05 and 0.15 eV (2 and 10% of the long-range barrier). None of those cells was of lowered density. A minimum that is nearer to several relaxed films than to the first takes the greatest of their gains, which may be too much. At the search's own sites every method takes r²SCAN's gain, which the lowest has in about a third of the cells. Some of a site's depth in a hybrid may be a gain of the film's that r²SCAN lacks. The remaining tests were of defects at single sites in such films. Forms in five compositions were relaxed again in cells eight times as large, in r²SCAN at the lower cutoff and with no new search. Some bare vacancies then gave their electrons to the band, and fell by 0.4 to 1.5 eV (30% of r²SCAN's gap or more), so the small cell can hold forms that a film wouldn't. They were all three neutral ones whose filled level lay within 0.3 eV of the conduction edge, three of 13 from there to 0.7, and seven of nine at +1 within 0.6, but none of 13 deeper forms. With electrons kept at the defect, 39 levels moved by 0.05 eV (root mean square; 4% of that gap), and 81 formation energies by 0.06, but 20 others, in which more than five atoms move over 0.5 Å, by 0.18 (15%). At the same structures, 16 r²SCAN levels differed in VASP by 0.04 eV, and 40 formation energies by 0.07 (root mean squares; 3 and 5% of the gap). From each method's conduction edge, 29 levels lay on average 0.57 eV higher in r²SCAN than in the RPA with G₀W₀'s edge, and 0.40 higher in HSE06 (19 and 14% of G₀W₀'s gap). DD-PBE0's and HISS's differed from the RPA's by 2 and 5% of it (root mean squares), though their gaps are 17% wider.", "lab_check": "We found no measured thermodynamic level or formation energy of this defect in an amorphous film, so those and their trends with composition are unchecked. In crystalline ZnO, each method makes the vacancy deep, with no stable +1 charge, as is observed. Its filled level's depth there was 32% (1.0 eV) less than its absorption peak's energy in HSE06, which misses our bar of 0.8 eV, and 9 to 11% less in DD-PBE0 and HISS. With no bar set, 53 neutral vacancies' filled levels in amorphous InGaZnO₄ were compared with the mean optical depths of states in two sorts of transistor, which were put down to vacancies only by comparison with DFT. On average HSE06's were 17 and 31% too shallow, DD-PBE0's 36 and 13% too deep, and HISS's within 15%. HSE06's gap of amorphous InGaZnO₄ is 21% under measured ones, and DD-PBE0's and HISS's are 8 to 9% over.", "cell": {"name": "cell 5", "atoms": "In18 Ga18 Zn36 O90", "side_Å": 12.83, "film's_density_g/cm³": 5.67, "defects_per_cm³": "5e+20"}, "table_in_r²SCAN": {"columns": "the O that was taken out and its metals; after a plain relaxation, the O whose place is vacant, the furthest move of an atom in Å and the energy; and the energy of the lowest minimum that was found with the first O's place vacant. Energies are in eV, over the table's lowest.", "rows": ["72 Zn4 72 0.8 0.74 0.57", "73 In2Zn2 73 0.8 0.65 0.65", "74 GaZn2 74 1.0 1.93 0.97", "75 InGaZn 75 1.5 1.98 1.90", "76 Ga2Zn 76 1.1 3.33 3.33", "77 In3Zn 77 1.0 1.51 1.51", "78 InGaZn2 78 0.9 2.05 2.05", "79 In2GaZn 79 0.9 1.50 1.50", "80 GaZn2 80 0.8 1.58 1.58", "81 InGaZn2 81 1.1 1.77 1.70", "82 In2Zn 82 0.6 2.04 1.96", "83 Zn4 83 0.8 0.47 0.43", "84 Zn4 84 0.9 0.97 0.64", "85 InGaZn 85 0.9 2.31 2.31", "86 In2GaZn 86 0.5 1.97 1.51", "87 GaZn3 87 1.3 2.88 2.56", "88 In2Zn2 88 1.9 1.68 1.32", "89 InGaZn2 101 2.2 0.19 none", "90 InZn3 90 1.2 1.29 1.29", "91 InGa2 91 1.2 0.18 0.18", "92 InGaZn2 92 0.9 2.33 2.11", "93 GaZn2 93 0.6 1.66 1.66", "94 GaZn3 94 0.9 1.78 1.52", "95 Ga2Zn 95 1.4 2.14 1.81", "96 In3Zn 96 0.8 1.76 1.76", "97 InGaZn 97 1.3 0.84 0.84", "98 Zn4 98 1.1 0.93 0.55", "99 InGaZn2 99 1.4 1.24 1.08", "100 InZn3 100 0.5 2.05 1.47", "101 In3Zn 101 0.9 0.18 0.18", "102 In2Ga 102 1.1 1.59 1.59", "103 InGaZn2 103 0.6 2.52 2.52", "104 InGaZn 104 1.3 1.73 1.73", "105 GaZn3 105 0.9 1.94 1.60", "106 GaZn2 106 0.7 3.37 3.19", "107 In3Ga 107 1.1 1.26 0.50", "108 In3Zn 108 0.7 1.09 1.09", "109 Ga2Zn 109 1.4 2.37 2.17", "110 InGa2 110 0.6 3.63 3.63", "111 Ga2Zn 111 1.0 1.96 0.83", "112 Ga2Zn2 112 1.1 2.70 2.70", "113 Ga2Zn 113 1.1 3.46 3.40", "114 InGa2Zn 114 1.2 0.94 0.90", "115 InGaZn 115 1.3 1.39 1.06", "116 In2Zn2 116 0.6 1.35 1.14", "117 InGaZn 117 0.7 1.92 1.80", "118 InGaZn 118 1.2 1.11 0.89", "119 GaZn2 119 1.0 0.41 0.23", "120 In3Zn 120 1.2 1.13 1.13", "121 Ga2Zn 121 1.1 2.08 1.95", "122 InGaZn2 122 1.0 2.19 2.19", "123 InGaZn 123 1.2 1.36 1.19", "124 GaZn2 124 1.4 1.44 1.44", "125 In2GaZn 125 1.2 0.57 0.12", "126 InGaZn 126 0.9 1.74 1.74", "127 InGa2 127 1.0 2.40 1.96", "128 GaZn3 128 1.9 1.08 1.08", "129 InGaZn 129 0.7 1.71 1.53", "130 InZn3 130 1.0 0.97 0.97", "131 InZn2 131 0.6 1.41 1.04", "132 In2Ga 132 0.9 1.66 1.66", "133 In2Zn2 133 0.6 1.63 1.60", "134 Ga2Zn 134 1.2 2.25 2.25", "135 In2Zn2 135 1.3 1.20 0.65", "136 Ga2Zn 136 1.0 1.89 1.89", "137 Ga2Zn 137 1.3 1.90 1.21", "138 In2GaZn 138 0.7 2.72 1.75", "139 In3Zn 139 0.4 1.60 1.60", "140 In3Zn 140 0.6 1.95 0.75", "141 In2Zn 141 1.2 1.37 1.36", "142 InZn2 142 1.5 1.36 1.36", "143 In2Zn2 143 1.2 1.80 1.55", "144 InZn3 144 0.7 1.11 1.12", "145 InGaZn 145 1.3 0.71 0.71", "146 In2GaZn 146 0.8 0.53 0.00", "147 InZn2 147 1.1 1.09 0.49", "148 In3 148 0.9 2.04 1.91", "149 In2Zn2 149 0.9 0.89 0.47", "150 In2Zn2 150 0.7 1.26 0.48", "151 GaZn2 151 0.9 1.13 1.13", "152 GaZn3 152 0.7 2.21 1.43", "153 InGaZn 153 1.2 0.92 0.92", "154 In2GaZn 154 0.8 1.44 1.44", "155 In2Zn2 155 0.9 1.50 1.40", "156 InGaZn2 156 1.1 1.58 1.58", "157 Zn4 157 0.8 1.54 1.36", "158 GaZn3 158 0.9 1.58 1.58", "159 Ga2Zn 159 0.6 2.99 2.99", "160 InZn2 160 1.3 0.35 0.05", "161 InGaZn 161 0.9 1.38 1.07"], "after_a_plain_relaxation": {"mean_eV": 1.6, "standard_deviation_eV": 0.73, "mean_by_metals_eV": {"Zn4": "0.93 at 5 sites", "InZn2": "1.05 at 4 sites", "In3Zn": "1.32 at 7 sites", "In2Zn2": "1.33 at 9 sites", "InZn3": "1.36 at 4 sites", "In2GaZn": "1.46 at 6 sites", "InGaZn": "1.47 at 13 sites", "GaZn2": "1.65 at 7 sites", "InGaZn2": "1.73 at 8 sites", "GaZn3": "1.91 at 6 sites", "InGa2": "2.07 at 3 sites", "Ga2Zn": "2.44 at 10 sites"}}}, "cell's_gap_eV": {"r²SCAN": 1.43, "HSE06": 2.56, "DD-PBE0": 3.55, "HISS": 3.47, "HSE06, relaxed": 2.6}, "lowest_at_charge_+2": [{"site": "O 146 (In2GaZn)", "its_metals_in_the_perfect_film_(and_how_many_O_each_has)": "Ga at 1.87 Å (4 O), In at 2.09 Å (5 O), In at 2.21 Å (7 O), Zn at 2.44 Å (5 O)", "film's_change": {"furthest_move": "Ga by 1.32 Å", "move_over_0.5_Å": "2 Ga, 5 Zn and 7 O", "bonds_broken": "1 Ga–O and 5 Zn–O", "bonds_made": "1 In–O, 2 Ga–O and 4 Zn–O"}, "atoms_within_3.5_Å_xyz": "O -1.79 -1.34 0.15; Zn -0.10 -2.24 -0.16; In -2.22 0.64 -0.82; O 1.46 1.27 -1.52; In 1.24 -0.37 2.21; O 0.95 -1.82 -1.78; Ga 2.06 -0.41 -1.83; O 1.71 1.56 1.61; O -1.07 2.43 -1.11; O 0.99 -2.33 1.45; O -1.53 -0.50 -2.47; O -0.81 -0.25 2.88; Zn 2.06 2.43 -0.10; Ga 0.23 2.34 -2.39; O -2.83 1.45 1.05", "formation_energy_eV": {"r²SCAN": 2.54, "HSE06": 2.83, "DD-PBE0": 3.72, "HISS": 3.81, "HSE06, relaxed": 2.88}}, {"site": "O 160 (InZn2)", "its_metals_in_the_perfect_film_(and_how_many_O_each_has)": "Zn at 1.90 Å (4 O), Zn at 1.93 Å (4 O), In at 2.14 Å (5 O)", "film's_change": {"furthest_move": "Ga by 1.55 Å", "move_over_0.5_Å": "2 Ga, 5 Zn, 8 O and 2 In", "bonds_broken": "3 Ga–O and 5 Zn–O", "bonds_made": "2 In–O, 2 Ga–O and 6 Zn–O"}, "atoms_within_3.5_Å_xyz": "O 0.23 0.03 -1.77; Zn 1.74 0.42 -0.73; Zn -1.75 0.39 -1.21; O 1.82 1.48 0.97; In 0.15 1.35 2.50; O 0.55 -0.60 2.85; O -1.21 2.48 1.23; Zn -0.07 -1.83 -2.40; O -1.41 2.30 -1.70; O -3.25 0.46 -0.05; O -1.92 -1.23 -2.38; O 3.32 -0.63 -0.44", "formation_energy_eV": {"r²SCAN": 2.59, "HSE06": 2.84, "DD-PBE0": 3.74, "HISS": 3.88, "HSE06, relaxed": 2.89}}], "lowest_at_charge_0,_from_210_starts": [{"site": "O 141 (In2Zn)", "trapped_electrons": {"of_the_highest_filled_level": "In with 3 O has 22% (and gains 0.68 e), In with 4 O has 15% (and gains 0.46 e)", "closest_of_those_metals": "In–In at 2.76 Å, against 3.62 in the perfect film"}, "film's_change": {"furthest_move": "Zn by 1.27 Å", "move_over_0.5_Å": "1 Zn and 1 In", "bonds_broken": "1 In–O", "bonds_made": "2 Zn–O"}, "atoms_within_3.5_Å_xyz": "In 0.32 -1.00 -1.01; In -1.48 -0.16 0.91; O 2.29 -0.09 -0.92; O -0.27 -0.10 2.69; O 1.04 2.48 0.36; Ga 2.45 1.26 0.37; O -2.28 1.74 0.25; Zn 1.48 -0.82 2.69; O -0.21 -0.53 -3.14; Zn -1.04 3.00 -0.50; O -2.48 -2.06 0.20; O -0.14 2.49 -2.18; O 1.95 -2.72 0.30; O 2.86 0.20 1.86; O -0.12 -2.95 -1.75", "formation_energy_eV": {"r²SCAN": 2.63, "HSE06": 2.48, "DD-PBE0": 2.58, "HISS": 3.07, "HSE06, relaxed": 2.48}}, {"site": "O 91 (InGa2)", "trapped_electrons": {"of_the_highest_filled_level": "Ga with 3 O has 22% (and gains 0.72 e), In with 4 O has 15% (and gains 0.44 e)", "closest_of_those_metals": "Ga–In at 2.64 Å, against 3.27 in the perfect film"}, "film's_change": {"furthest_move": "Ga by 1.04 Å", "move_over_0.5_Å": "2 Ga, 2 O and 1 In", "bonds_broken": "1 Ga–O and 1 Zn–O", "bonds_made": "1 In–O and 2 Ga–O"}, "atoms_within_3.5_Å_xyz": "Ga -0.62 0.47 1.02; In 1.60 0.16 -0.37; O -1.99 -0.99 1.18; O -1.90 1.88 0.94; O -1.69 -1.08 -2.06; Ga -2.15 -1.93 -0.47; O -0.39 0.69 2.87; O 2.10 1.97 0.85; O 2.67 -1.10 0.98; O 1.52 1.42 -2.25; O 1.43 -1.31 -2.57; O -0.80 -3.16 -0.66; Zn -0.24 -2.43 -2.43", "formation_energy_eV": {"r²SCAN": 2.69, "HSE06": 2.48, "DD-PBE0": 2.54, "HISS": 2.84, "HSE06, relaxed": 2.46}}], "level_(+2/0)_from_the_conduction_edge_eV": {"r²SCAN": 0.05, "HSE06": -0.18, "DD-PBE0": -0.59, "HISS": -0.49, "HSE06, relaxed": -0.21}, "methods_agree_on_its_sign": false, "notes": ["The defect was undone at 55 minima of charge +2, and the film gained under 0.05 eV at each."], "run_times": ["rough r²SCAN relaxations of a search, in our DFT code, 114 runs (161 atoms): 118 to 2,332 s each on 4 vCPUs (AMD EPYC, Intel Xeon).", "relaxations with a learned potential, and not DFT, 2 runs (161 atoms): 63 to 66 s each on one shared H100.", "anneals by molecular dynamics, and relaxations with a learned potential, and not DFT, 2 runs (161 atoms): 292 to 384 s each on one shared H100.", "r²SCAN single points at the search's sites, with the search for lower states, in our DFT code, 6 runs (161 atoms): 2,562 to 4,986 s each on 8 vCPUs (AMD EPYC, Intel Xeon).", "r²SCAN relaxation and single point, in our DFT code, 11 runs (161 to 162 atoms): 165 to 331 s each on 8 vCPUs (AMD EPYC, Intel Xeon).", "single points in HSE06, DD-PBE0, HISS, with the search for lower states, in our DFT code, 3 runs (161 atoms): 39 to 71 s each on one H100.", "HSE06 relaxation and single point, in our DFT code, 2 runs (161 atoms): 22 to 26 s each on one H100.", "single points in HSE06, DD-PBE0, HISS, with the search for lower states, in our DFT code (162 atoms): 36 s on one H200.", "HSE06 relaxation and single point, in our DFT code (162 atoms): 22 s on one H200.", "rough r²SCAN relaxations of a search, in our DFT code (162 atoms): 54 s on 8 vCPUs (AMD EPYC).", "single points in r²SCAN, HSE06, DD-PBE0, HISS, with the search for lower states, in our DFT code (162 atoms): 134 s on one H200.", "single points in HSE06, with the search for lower states, in our DFT code (162 atoms): 33 s on one H200.", "single points in HSE06, DD-PBE0, HISS, with the search for lower states, in our DFT code, 14 runs (161 atoms): 579 to 1,803 s each on 16 vCPUs (AMD EPYC, Intel Xeon).", "HSE06 relaxation and single point, in our DFT code, 8 runs (161 atoms): 318 to 643 s each on 16 vCPUs (AMD EPYC, Intel Xeon).", "the whole cell's rough r²SCAN force constants, by finite differences, in our DFT code, 13 runs (161 atoms): 5,997 to 14,513 s each on 4 vCPUs (AMD EPYC, Intel Xeon).", "r²SCAN saddle search and single point, in our DFT code, 7 runs (161 atoms): 192 to 433 s each on 8 vCPUs (AMD EPYC, Intel Xeon).", "HSE06 saddle search and single point, in our DFT code, 5 runs (161 atoms): 622 to 7,785 s each on 16 vCPUs (AMD EPYC, Intel Xeon).", "the whole cell's rough r²SCAN force constants, by finite differences, in our DFT code (161 atoms): 126 s on one H100.", "HSE06 saddle search and single point, in our DFT code (161 atoms): 26 s on one H100.", "the molecule O₂ in each method, in our DFT code (2 atoms): 54 s on one H200."]}